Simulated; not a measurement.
{"formula": "Bi11Co2O20", "space_group": "P1", "property": "magnetic ordering temperature, exchange couplings and magnons", "method": {"name": "r²SCAN linear response, with a classical Monte Carlo", "program": "The DFT code and UppASD 6.0.2", "known_error": "On insulators it came within a fifth of the measured ordering temperature for 10 of 16 in our first test, but within a quarter for only 3 of 11 in a second, where it gave 0.5 to 5 times the measured one."}, "notes": ["These values belong to the calculated collinear order, which may well not be the real one, and another order would have others.", "The spins are turned slightly, with all the electrons free to relax, and the energy is mapped on E = −Σ J e·e over pairs of unit vectors, so a positive J favours parallel spins.", "The response is on a k-mesh of 48 points, with 342 empty bands and a smearing of 0.05 eV.", "The response leaves out the U with which the crystal was relaxed.", "The Curie–Weiss temperature is much rougher than an ordering temperature, and can have the wrong sign where couplings compete.", "A coupling's neighbours are the number of such pairs that an atom of its first site has, on average.", "An element's sites are numbered as they come in the structure.", "The values leave out spin–orbit coupling.", "The remaining notes are on the crystal's structure and ground state.", "In our tests on oxides, the gap in r²SCAN with a U missed measured ones by 0.5 eV on average, and was about as often too wide as too narrow.", "r²SCAN+U can choose the wrong magnetic order, or give one to a crystal that really has none."], "caution": "The crystal's structure or ground state is in some doubt; see the notes after the results.", "values": {"curie_temperature_K": null, "mean_field_temperature_K": null, "curie_weiss_temperature_K": -475, "model_keeps_the_order": true, "magnon_bandwidth_meV": null, "mean_spins_with_what_they_induce_μB": {"Co1": 3.78, "Co2": 4.77}, "chief_couplings": [{"pair": "Co1–Co2", "distance_Å": 3.33, "neighbours": 1, "spins": "opposed", "J_meV": -124.7}, {"pair": "Co1–Co2", "distance_Å": 5.98, "neighbours": 1, "spins": "opposed", "J_meV": -0.7}, {"pair": "Co1–Co2", "distance_Å": 6.92, "neighbours": 1, "spins": "opposed", "J_meV": -0.28}, {"pair": "Co1–Co2", "distance_Å": 9.68, "neighbours": 1, "spins": "opposed", "J_meV": -0.5}]}, "structure": {"cell": {"a": 9.008, "b": 8.832, "c": 8.599, "alpha": 108.86, "beta": 108.87, "gamma": 110.3}, "sites": [["Bi", "1a", 0, 0, 0], ["Bi", "1a", -0.0145, 0.6416, 0.3332], ["Bi", "1a", 0.1562, 0.1452, 0.6903], ["Bi", "1a", 0.1989, 0.5405, 0.0539], ["Bi", "1a", 0.2898, 0.8361, 0.8247], ["Bi", "1a", 0.3659, 0.0434, 0.3891], ["Bi", "1a", 0.6208, 0.6672, -0.0008], ["Bi", "1a", 0.6521, 0.8225, 0.477], ["Bi", "1a", 0.701, 0.1889, 0.8816], ["Bi", "1a", 0.8025, 0.4956, 0.6784], ["Bi", "1a", 0.8578, 0.1871, 0.3398], ["Co", "1a", 0.345, 0.4348, 0.5166], ["Co", "1a", 0.5001, 0.3642, 0.2126], ["O", "1a", 0.1053, 0.9522, 0.8012], ["O", "1a", 0.1248, 0.221, 0.4245], ["O", "1a", 0.141, 0.7069, 0.9349], ["O", "1a", 0.0853, 0.604, 0.5613], ["O", "1a", 0.2385, 0.7121, 0.3091], ["O", "1a", 0.2569, 0.9856, 0.5777], ["O", "1a", 0.3549, 0.4227, 0.3047], ["O", "1a", 0.3963, 0.5978, 0.7572], ["O", "1a", 0.4477, 0.353, -0.0106], ["O", "1a", 0.5078, 0.3455, 0.5995], ["O", "1a", 0.4907, 0.7382, 0.1733], ["O", "1a", 0.501, 0.1651, 0.2135], ["O", "1a", 0.6155, 0.0754, 0.5494], ["O", "1a", 0.7181, 0.5681, 0.3886], ["O", "1a", 0.7495, 0.9651, 0.0706], ["O", "1a", 0.7821, 0.7239, 0.8169], ["O", "1a", 0.8597, 0.45, 0.9216], ["O", "1a", 0.8707, 0.9553, 0.4428], ["O", "1a", 0.8812, 0.0972, 0.8335], ["O", "1a", 0.8989, 0.3446, 0.1873]], "relaxed_in": "r²SCAN+U (U = 2.3 eV on Co)", "starting_structure": "a calculated one from the Materials Project"}, "ground_state": {"method": "r²SCAN+U", "program": "dft", "energy_above_hull_meV_per_atom": 53, "magnetic_order": "ferrimagnetic", "kind_of_order_is_decided_in_this_method": false}, "notes_on_the_results": {"notes": ["In this calculation it is an insulator. The moments on O2 (0.17 μB), O8 (0.15 μB), O9 (0.38 μB), O10 (0.16 μB), O12 (0.43 μB) and O14 (0.35 μB) count as induced, and not as spins.", "All of one atom's couplings add up to: Co1 +126, Co2 +126 meV. In such a sum each counts as positive where it favours this order. The model fades them out between 7 and 14 Å, and each sum is of the faded ones, though the chief couplings are given whole. In the model, parallel spins lie 126 meV per spin above this order, with the structure held.", "In the model this order is stable against every small turn, so no spiral, canting or other order lies lower.", "In a classical Monte Carlo (UppASD) it is disordered even at a twenty-fifth of the 488 K of mean field, so no ordering temperature or magnons are given. Its couplings of over a twentieth of the strongest join the spins only into small groups. In a ferrimagnet the Curie–Weiss temperature describes only the susceptibility far above the transition, and says little about the transition itself.", "With the same couplings, quantum spins that all had one S would have mean-field and Curie–Weiss temperatures (S + 1)/S times as large as these classical ones. But the model's moments differ in size, and if the real spins do too, no such factor holds.", "The remaining notes are on the crystal's structure and ground state.", "The crystal's relaxation moved far from the starting structure.", "The magnetic order is undecided, since the lowest states are too close to rank with confidence.", "The gap depends on the order: in r²SCAN+U and on the same k-points, another state, with opposed spins and no net moment, has a gap that is 0.08 eV wider."]}, "run_times": {"this_property": ["r²SCAN single point (33 atoms, 36 k-points, spin-polarised, light settings): 82 s on 16 vCPUs (Intel Xeon).", "r²SCAN single point with exchange couplings (33 atoms, 48 k-points, spin-polarised): 25 min on 32 vCPUs (Intel Xeon).", "UppASD, classical Heisenberg Monte Carlo temperature scan with the model's ground state and spin waves (2 spins and 35 couplings per cell, supercells of some thousands of spins): 5 s on 16 vCPUs (AMD EPYC).", "Together these used 14 vCPU-hours."]}}